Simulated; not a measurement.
{"formula": "Ba5B4O10F2", "space_group": "C2/c", "property": "band gap under pressure", "method": {"name": "r²SCAN, from cells of slightly less and more volume with the shape and atoms relaxed, at 0 K", "program": "dft", "known_error": "In our tests of r²SCAN on nine mostly stiff crystals without moments, the gap's dE/d ln V was on average 1.0 eV from the measured one and its dE/dP 7 meV per GPa, though a soft crystal's error per GPa can be many times that."}, "notes": ["The remaining notes are on the crystal's structure and ground state.", "The gap in r²SCAN is typically 20 to 30% too narrow, by our tests."], "caution": "Some of these results are doubtful; see the notes after them.", "structure": {"cell": {"a": 20.719, "b": 7.129, "c": 8.594, "beta": 95.05}, "sites": [["Ba", "4e", 0, 0.0537, 0.25], ["Ba", "8f", 0.0851, 0.3838, 0.607], ["Ba", "8f", 0.1998, 0.1127, 0.3065], ["B", "8f", 0.0943, 0.1828, 0.994], ["B", "8f", 0.1882, 0.3685, 0.9155], ["O", "8f", 0.0417, 0.2681, 0.9186], ["O", "8f", 0.0958, -0.0008, 0.54], ["O", "8f", 0.1503, 0.2983, 0.0346], ["O", "8f", 0.187, 0.2637, 0.7833], ["O", "8f", 0.2204, 0.469, 0.4414], ["F", "8f", 0.0805, 0.3235, 0.3033]], "relaxed_in": "r²SCAN", "starting_structure": "a measured one from the Crystallography Open Database"}, "values": {"gap_slope_with_pressure_meV_per_GPa": null, "gap_slope_with_log_volume_eV": null, "least_direct_gap_slope_with_log_volume_eV": null, "hydrostatic_bulk_modulus_GPa": 67.4}, "ground_state": {"method": "r²SCAN", "program": "dft", "energy_above_hull_meV_per_atom": 0, "band_gap_eV": 5.29, "magnetic_order": "none"}, "notes_on_the_results": {"notes": ["With 2% less and more volume (steps of 0.02 in ln V), and the shape and atoms relaxed, the pressure changes by +1.41 and −1.28 GPa, which is a bulk modulus of 67.4 GPa. Each 1% of volume changes a by 0.43%, b by 0.18% and c by 0.40%, and the angles too.", "The r²SCAN gap changes by +51 meV when squeezed and by −73 meV when stretched. Those make no single slope. The squeezed side alone gives a dE/d ln V of −2.53 eV and the stretched side −3.65, and neither counts as a result.", "The least direct gap changes by +50 meV when squeezed and by −72 meV when stretched. Those make no single slope. The squeezed side alone gives a dE/d ln V of −2.51 eV and the stretched side −3.60, and neither counts as a result."]}, "run_times": {"this_property": ["r²SCAN relaxation in a fixed cell, 7 runs (42 atoms, 72 k-points): from 45 s (4 steps) to 87 s (6 steps) on 16 vCPUs (AMD EPYC), summing to 7.0 min.", "r²SCAN single point with band energies, 3 runs (42 atoms, bands at 26 k-points): from 16 s (16 k-points) to 22 s (15 k-points) on 16 vCPUs (AMD EPYC), summing to 55 s.", "Together these used 2.1 vCPU-hours."]}}